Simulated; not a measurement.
{"formula": "CdAlSbSe", "space_group": "R3m", "property": "relaxed structure and formation energy", "method": {"name": "r²SCAN+rVV10", "program": "dft", "known_error": "On compounds with a large volume per atom in our tests, it missed measured formation enthalpies by 0.06 eV per atom and volumes by 1.7% on average."}, "notes": ["A learned potential took the relaxation's first steps, and DFT finished it. No distortion of lower symmetry was looked for, except any that an order of spins or orbitals brings, so the crystal may be unstable against one.", "The values with spin–orbit coupling rest on a further run, with no atom moved. All the others leave it out.", "The hull is built from a list of measured and predicted phases of these elements, in the same method. Most of those were relaxed by a learned potential and then loosely by DFT, which in a few left the potential's cell as it was.", "The formation energy is relative to hcp Cd, fcc Al, rhombohedral Sb and trigonal Se.", "Our list of phases has no other structure of this formula, so none was compared.", "Without spin–orbit coupling, a narrow gap in r²SCAN+rVV10 of a compound of Sb, Te, Hg or Tl can be too wide as well as too narrow.", "With spin–orbit coupling a gap in r²SCAN+rVV10 is usually too narrow, so it needn't be nearer the real one than the gap without."], "structure": {"cell": {"a": 4.331, "c": 21.154}, "sites": [["Cd", "3a", 0, 0, 0], ["Al", "3a", 0, 0, 0.4951], ["Sb", "3a", 0, 0, 0.8693], ["Se", "3a", 0, 0, 0.3805]], "relaxed_in": "r²SCAN+rVV10", "before_relaxation": {"source": "a calculated one, made by putting other elements into a structure from the Materials Project or the Crystallography Open Database and relaxing it with the learned potential PET-OMat", "space_group": "R3m", "cell": {"a": 4.383, "c": 21.515}, "sites": [["Cd", "3a", 0, 0, 0], ["Al", "3a", 0, 0, 0.4948], ["Sb", "3a", 0, 0, 0.8694], ["Se", "3a", 0, 0, 0.3811]]}}, "values": {"formation_energy_eV_per_atom": -0.513, "energy_above_hull_meV_per_atom": 0, "cohesive_energy_eV_per_atom": 3.16, "band_gap_eV": 0.89, "gap_is_direct": true, "least_direct_gap_eV": 0.89, "density_g_per_cm3": 4.93, "volume_Å3_per_atom": 28.63, "magnetic_order": "none", "formation_energy_with_spin_orbit_eV_per_atom": -0.511, "band_gap_with_spin_orbit_eV": 0.7, "least_direct_gap_with_spin_orbit_eV": 0.7, "dimensions_of_bonding": 3, "is_polar": true, "nearest_neighbours_Å": {"Al–Se": 2.42, "Al–Sb": 2.65, "Cd–Se": 2.69}, "neighbours": {"Cd": "3 Se at 2.69 Å and 1 Sb at 2.76 Å [CdSe₃, with angles of 107°]", "Al": "1 Se at 2.42 Å and 3 Sb at 2.65 Å", "Sb": "3 Al at 2.65 Å and 1 Cd at 2.76 Å", "Se": "1 Al at 2.42 Å and 3 Cd at 2.69 Å [SeAlCd₃ tetrahedron]"}, "lowest_mixture_of_other_formulas": [{"formula": "CdAl2Se4", "space_group": "I-4", "share_of_atoms": 0.438, "formation_energy_eV_per_atom": -0.955, "structure_is_from": "the Materials Project"}, {"formula": "AlSb", "space_group": "F-43m", "share_of_atoms": 0.25, "formation_energy_eV_per_atom": -0.238, "structure_is_from": "the Materials Project"}, {"formula": "CdSb", "space_group": "Pbca", "share_of_atoms": 0.25, "formation_energy_eV_per_atom": -0.082, "structure_is_from": "the Materials Project"}, {"formula": "Cd", "share_of_atoms": 0.062}], "energy_above_that_mixture_meV_per_atom": -15}, "notes_on_the_results": {"notes": ["The relaxed crystal is itself among the listed phases, one built by analogy with a form of CdAlSbTe.", "No moments survive from a start with parallel spins.", "The band gap is direct, at Γ."]}, "run_times": {"relaxation_and_ground_state": ["The learned potential PET-MAD, first guess at the structure, which DFT may not use (4 atoms): 11 s on 4 vCPUs (AMD EPYC).", "r²SCAN+rVV10 single point, 3 runs (4 atoms): from 6 s (392 k-points) to 17 s (108 k-points, spin-polarised) on 4 vCPUs (AMD EPYC), summing to 32 s.", "r²SCAN+rVV10 relaxation (4 atoms, 196 k-points, 5 steps): 70 s on 4 vCPUs (AMD EPYC).", "r²SCAN+rVV10 single point with band energies, 4 runs (4 atoms, 196 k-points): from 13 s (bands at 15 k-points) to 25 s (bands at 150 k-points) on 4 vCPUs (AMD EPYC), summing to 66 s.", "r²SCAN+rVV10+SOC single point with band energies (4 atoms, 108 k-points, bands at 7 k-points): 33 s on 4 vCPUs (AMD EPYC).", "r²SCAN+rVV10+SOC single point with band energies (4 atoms, 108 k-points, with a search for the band edges): 11 s on 16 vCPUs (AMD EPYC).", "Together these used 17 vCPU-minutes."]}}